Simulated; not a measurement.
{"title": "Selective deposition: binding and first reactions of AlH₃(NMe₃) [trihydrido(trimethylamine)aluminium] on bare Ru(0001)", "notation": "A star marks what is bound to the surface. NMe₃ is trimethylamine.", "series": [{"series": "Selective deposition: AlH₃(NMe₃) [trihydrido(trimethylamine)aluminium] on each surface", "what_changes": "the surface"}, {"series": "Selective deposition: each precursor on bare Ru(0001)", "what_changes": "the precursor"}], "method": {"slab": "The slab was cut from the bulk crystal, with 4 atomic layers. The lowest 2 are held at the bulk's places. For this record DFT relaxed all but the 32 held atoms of the slab's 64 (Ru₆₄), in a periodic cell of 10.79 by 10.79 Å at 120° (1.01 nm²) that is 25 Å high.", "dft": "Plane-wave PAW DFT, with a cutoff of 510 eV (around which the plane waves fade out), a 3×3 mesh of k-points shifted from Γ by 0.5 and 0.5 of a step, Gaussian smearing of 0.2 eV and a dipole correction. Each gas is one molecule in a box, at the same cutoff. Structures were converged on r²SCAN+rVV10's own forces, to 0.03 eV/Å unless a doubt says otherwise, by our optimiser, in which a learned potential only chooses the next point. Each energy is then a single point with a search for lower electronic states, magnetic ones included. The values in optB88-vdW, rev-vdW-DF2 and RPBE are such single points on r²SCAN+rVV10's structures, and not those methods' own minima or saddles. RPBE has no dispersion term, so can put a state that dispersion binds, as it does a large adsorbed molecule, far too high.", "search_for_poses": "Poses of the whole molecule were proposed by the learned potential PET-MAD-S 1.6.0 and another learned potential, from 240 starts and by brief heating. DFT relaxed 6 of the lowest. The bound state is the lowest that stayed whole, of those and of the reactions' own starts, and a lower one may exist.", "search_for_reactions": "The sorts of reaction were chosen by rule, from the molecule's groups and the face's sites. Each was searched with the potential PET-MAD (PET-MAD-S 1.6, learned from r²SCAN without spin), with D3(BJ) added, from many docked starts at a few sites of each kind and from the lowest poses, by climbing from half-made bonds and by driving them. DFT followed the likeliest paths of the likeliest sorts, going by their tops and by how firmly their products are held. A product is its own path's, and a lower one may lie at another site. A saddle has a negative curvature in DFT, and was followed down on both sides. No barrier was searched for between the gas, the bound state and a path's own start. A lower path, or another reaction altogether, may exist.", "warnings": "The optimiser's points go through the program's interface for dynamics, which can warn of a trajectory's energy whenever the search jumps to an unrelated structure. A real change of electronic state at a given structure shows against its single point, and is then listed as a doubt.", "states": "All of these are r²SCAN+rVV10's, unless a key names another method. An atom's number is its place in the cell, and a bonded neighbour is any atom within about 1.3 times the sum of the covalent radii, which at a saddle can be a mere contact. Energies count from the surface before the step, with any arriving gas far away. An imaginary wavenumber is from DFT's curvature along a direction that the optimiser's model gave, so its size is a lower limit. Where a molecule has no bound empty level, its LUMO is a state of its box. A d band's centre is taken from 10 eV below the Fermi level to 5 eV above. The dipole is the whole cell's, and is positive where its positive end is on top. Lists of vibrations hold the other atoms still, and so can give a smaller imaginary one. Positions are those of the molecule and the atoms that hold it, with the vacuum along +z."}, "known_errors": ["This method's transition states missed our check against measurements: r²SCAN+rVV10 put 18 of 19, mostly of small molecules on silicon and metals, lower against the gas than experiments do, and was off by 0.38 eV on average (76% of their mean size, or 3.7 decades in a rate at 250 °C), and rev-vdW-DF2 by 0.30 eV (59%). A second check judged r²SCAN+rVV10's mean errors by pass marks that we fixed beforehand. Its measurements are mostly of small molecules, and its desorptions mostly of weakly bound ones, near 200 K. The 55 free-energy barriers to desorption from metals were 22% off, mostly too high, which passes, but is no better than guessing one value for all (rev-vdW-DF2 was 30% off, mostly too low, and misses). Without Au and Ag r²SCAN+rVV10's error is 32%, which would miss. The 31 on bare oxides and graphite were 18% off, which passes (rev-vdW-DF2 was 29% off, and misses). The 20 prefactors of desorption were 1.5 decades off, mostly too high, which only just passes, but is no better than guessing one value for all. The 16 free-energy barriers to a first reaction on metals were 26% off, mostly too low, which misses (rev-vdW-DF2 was 26% off, mostly too low, and misses). The 14 free-energy barriers to a layer's decomposition on metals were 51% off, mostly too high, which misses, and is no better than guessing one value for all (rev-vdW-DF2 was 50% off, and misses). The worst was four times too high, in a perfect layer that left its fragments no free site, and 3 more layers gave no value. The 10 chances that a precursor reacts at a collision were 4.2 decades off, too high in 8, which misses, and is no better than guessing one value for all (rev-vdW-DF2 was 4.0 decades off, too high in 8, and misses). About half of those references are our estimates from the dose that saturates a face, whereas the calculation is for its best site. The 12 chances that H₂ or CH₄ reacts at a collision with a metal were 1.6 decades off, too high in 12, which passes (rev-vdW-DF2 was 1.0 decades off, too high in 10, and passes). The 43 full layers' densities were 27% off, which misses. On metals the outcome was right for 42 of 43 molecules that react on heating, and 18 of 27 that leave whole, which misses. Another 5 of its slowest cases hadn't ended. No rate was checked for a precursor of Mo, Ru or Hf, on a native oxide, or for any precursor on a layer.", "In r²SCAN+rVV10, 39 bound states moved by 0.02 eV on average (1% of the binding), and by 0.2 eV at most. The tops of 34 fastest reactions moved by 0.11 eV (11% of the barrier): four were lower by 0.1 to 0.5 eV, and three were higher, the worst by 0.8 and 1.2 eV. Once a slower reaction's top fell by 0.5 eV, which made it the fastest. Both searches share their potentials and their rules for sites, so they can miss the same path.", "Outside the rates, energies are electronic ones, extrapolated to no smearing, with no zero-point, thermal or entropy terms and no spin–orbit coupling. They hold for this slab and coverage, and the slab's size wasn't varied for this case.", "The face is one ideal slab, without steps, defects or impurities other than any that its description names, and it carries one such molecule in each cell.", "These are calculated steps on ideal slabs, and no forecast of whether or where a film grows, even where the methods agree. A rule that we built on such steps called 22 of 50 published cases of selective deposition rightly (44%), where always saying “no selectivity” gets 25."], "binding": {"value": {"quantity": "adsorption energy, which is negative where it binds. With its sign turned it's the barrier to desorption, if none lies in the way of adsorption", "eV": {"r²SCAN+rVV10": -4.69, "optB88-vdW": -3.89, "rev-vdW-DF2": -4.09, "RPBE": -2.95}, "agreement": "The slab's 3 methods with dispersion agree on the sign, and span 0.80 eV, or 17% of r²SCAN+rVV10's value. RPBE, without dispersion, has the same sign as r²SCAN+rVV10."}, "relaxed_poses_above_the_lowest_in_r²SCAN+rVV10_eV": "0.00, 0.12, 0.12, 4.19, 4.20, 4.20. These are the relaxations' own energies, before any search for a lower magnetic state.", "held_by": "3 bonds between its Al and the face's Ru and 3 bonds between its H and the face's Ru", "shortest_distances_Å": {"its Al to the face's Ru": 2.42, "its H to the face's Ru": 1.69}, "its_most_stretched_bond": "Al–H, by 16%", "states": {"the surface alone": {"bonded_neighbours_Å": {"Ru49": "9 Ru at 2.57 to 2.70", "Ru61": "9 Ru at 2.57 to 2.70"}, "bader_charges_e": {"Ru49": -0.06, "Ru61": -0.06}, "work_function_eV": 5.15, "d_band_centres_from_the_fermi_level_eV": {"Ru49": -1.65, "Ru61": -1.65}, "dipole_e_Å": 0.02}, "the free molecule": {"bonded_neighbours_Å": {"Al65": "H67 1.60, H68 1.60, H66 1.60, N70 2.04"}, "bader_charges_e": {"Al65": 2.32}, "homo_lumo_gap_eV": {"r²SCAN+rVV10": 6.04}}, "the bound molecule": {"bonded_neighbours_Å": {"Ru49": "H68 1.69, Al65 2.42, 9 Ru at 2.61 to 2.88", "Ru61": "H67 1.69, Al65 2.42, 9 Ru at 2.61 to 2.88", "Al65": "H68 1.86, H66 1.86, H67 1.87, N70 1.98, Ru61 2.42, Ru49 2.42, Ru50 2.42"}, "bader_charges_e": {"Ru49": -0.25, "Ru61": -0.25, "Al65": 2.28, "sum over the atoms from the gas": 0.85}, "work_function_eV": 2.74, "dipole_e_Å": 1.35}}, "vibrations": {"method": "r²SCAN+rVV10, harmonic, with imaginary wavenumbers written as negative", "moving_atoms": "C3H12AlN", "zero_point_energy_less_the_reactants_eV": 0.04, "wavenumbers_per_cm": [3129, 3128, 3127, 3102, 3102, 3101, 3015, 3011, 3010, 1702, 1689, 1687, 1510, 1499, 1499, 1477, 1476, 1474, 1469, 1432, 1432, 1266, 1261, 1261, 1117, 1117, 1065, 1003, 1003, 875, 873, 854, 819, 572, 421, 419, 419, 418, 381, 379, 291, 291, 281, 281, 225, 169, 169, 160, 43, 34, 31]}, "positions_Å": "Ru49 1.43 0.73 12.37; Ru50 0.00 3.22 12.37; Ru61 -1.44 0.73 12.37; Al65 0.00 1.56 14.13; H66 0.00 3.42 14.05; H67 -1.62 0.63 14.05; H68 1.61 0.63 14.05; C69 -0.01 0.15 16.59; N70 -0.01 1.56 16.11; C71 -1.22 2.26 16.59; C72 1.21 2.26 16.59; H73 -0.89 -0.36 16.21; H74 0.88 -0.36 16.21; H75 -0.01 0.14 17.68; H76 -2.11 1.74 16.21; H77 -1.24 2.26 17.68; H78 -1.22 3.28 16.21; H79 1.22 2.26 17.69; H80 2.09 1.74 16.22; H81 1.21 3.28 16.22"}, "reactions": [{"sort": "scission of its Al–H bond", "equation": "AlH₃(NMe₃) → AlH₂(NMe₃)* + H*", "reacting_bonds": {"where_the_path's_search_began": "with only the ligand brought to a Ru atom bonded to nine Ru", "bonds_to_break": ["Al65–H66"], "pairs_that_the_search_drew_together": ["H66–Ru49"]}, "outcome": "One saddle was found on the path.", "values": [{"quantity": "barrier, from the bound molecule to the highest saddle", "eV": {"r²SCAN+rVV10": 0.11, "optB88-vdW": 0.12, "rev-vdW-DF2": 0.1, "RPBE": 0.11}, "agreement": "The slab's 3 methods with dispersion span 0.02 eV, or 18% of r²SCAN+rVV10's value."}, {"quantity": "energy of the highest saddle, from the reactants apart", "eV": {"r²SCAN+rVV10": -4.58, "optB88-vdW": -3.77, "rev-vdW-DF2": -3.99, "RPBE": -2.84}, "agreement": "The slab's 3 methods with dispersion agree on the sign, and span 0.81 eV, or 18% of r²SCAN+rVV10's value. RPBE, without dispersion, has the same sign as r²SCAN+rVV10."}, {"quantity": "reaction energy with all the products on the surface, from the reactants apart", "eV": {"r²SCAN+rVV10": -4.67, "optB88-vdW": -3.85, "rev-vdW-DF2": -4.09, "RPBE": -2.93}, "agreement": "The slab's 3 methods with dispersion agree on the sign, and span 0.82 eV, or 18% of r²SCAN+rVV10's value. RPBE, without dispersion, has the same sign as r²SCAN+rVV10."}], "notes": ["In the potential, 2 of the 21 paths that were found reached the product with no saddle."], "states": [{"state": "the path's start", "is": "a minimum", "energy_eV": -4.69, "lengths_Å": {"Al65–H66": 1.87, "H66–Ru49": 1.69}, "bonded_neighbours_Å": {"Ru49": "H66 1.69, Al65 2.42, 9 Ru at 2.61 to 2.88", "Al65": "H68 1.86, H66 1.87, H67 1.87, N70 1.98, Ru50 2.42, Ru49 2.42, Ru61 2.43", "H66": "Ru49 1.69, Al65 1.87"}, "bader_charges_e": {"Ru49": -0.25, "Al65": 2.28, "H66": -0.47, "sum over the atoms from the gas": 0.85}, "work_function_eV": 2.74, "dipole_e_Å": 1.35, "other_bonds_since_the_reactants": "Ru49–Al65, Ru50–Al65, Ru50–H67, Ru61–Al65 and Ru61–H68 formed"}, {"state": "the saddle", "is": "a saddle", "energy_eV": -4.58, "lengths_Å": {"Al65–H66": 2.52, "H66–Ru49": 1.66}, "imaginary_wavenumber_per_cm": 454, "bonded_neighbours_Å": {"Ru49": "H66 1.66, Al65 2.39, 9 Ru at 2.60 to 2.89", "Al65": "H67 1.86, H68 1.86, N70 1.97, Ru49 2.39, Ru61 2.43, Ru50 2.43", "H66": "Ru49 1.66"}, "bader_charges_e": {"Ru49": -0.49, "Al65": 2.2, "H66": -0.25, "sum over the atoms from the gas": 0.98}, "work_function_eV": 2.75, "dipole_e_Å": 1.34, "other_bonds_since_the_reactants": "Ru50–Al65, Ru50–H67, Ru61–Al65 and Ru61–H68 formed"}, {"state": "the path's end", "is": "a minimum", "energy_eV": -4.67, "lengths_Å": {"Al65–H66": 3.14, "H66–Ru49": 1.8}, "bonded_neighbours_Å": {"Ru49": "H66 1.80, Al65 2.41, 9 Ru at 2.60 to 2.86", "Al65": "H67 1.87, H68 1.87, N70 1.97, Ru49 2.41, Ru61 2.42, Ru50 2.42", "H66": "Ru49 1.80, Ru53 1.95, Ru52 1.95"}, "bader_charges_e": {"Ru49": -0.49, "Al65": 2.17, "H66": -0.29, "sum over the atoms from the gas": 0.9}, "work_function_eV": 2.77, "dipole_e_Å": 1.34, "other_bonds_since_the_reactants": "Ru49–Al65, Ru50–Al65, Ru50–H67, Ru52–H66, Ru53–H66, Ru61–Al65 and Ru61–H68 formed"}], "vibrations_at_its_top": {"method": "r²SCAN+rVV10, harmonic, with imaginary wavenumbers written as negative", "moving_atoms": "C3H12AlN", "zero_point_energy_less_the_reactants_eV": -0.03, "wavenumbers_per_cm": [3130, 3127, 3126, 3102, 3102, 3101, 3014, 3010, 3009, 1764, 1660, 1647, 1509, 1500, 1498, 1476, 1475, 1474, 1468, 1432, 1432, 1266, 1262, 1260, 1116, 1116, 1066, 1003, 1001, 880, 872, 821, 576, 421, 418, 418, 416, 402, 295, 290, 280, 279, 228, 171, 164, 156, 153, 40, 36, 33, -455]}, "positions_Å": {"the saddle": "Ru49 1.46 0.72 12.36; Ru50 0.00 3.21 12.37; Ru61 -1.43 0.73 12.37; Al65 0.05 1.53 14.12; H66 2.21 0.27 13.77; H67 -0.07 3.38 14.06; H68 -1.62 0.71 14.06; C69 -0.90 2.08 16.73; N70 0.25 1.41 16.08; C71 1.52 2.07 16.47; C72 0.29 -0.03 16.46; H73 -0.92 3.13 16.42; H74 -1.82 1.60 16.41; H75 -0.79 2.02 17.81; H76 1.50 3.11 16.14; H77 1.64 2.02 17.55; H78 2.35 1.57 15.97; H79 0.39 -0.11 17.55; H80 -0.64 -0.51 16.14; H81 1.13 -0.51 15.97", "the path's end": "Ru49 1.42 0.74 12.35; Ru50 0.00 3.21 12.37; Ru52 2.69 -1.58 12.32; Ru53 4.06 0.79 12.32; Ru61 -1.44 0.73 12.37; Al65 0.01 1.55 14.13; H66 2.67 0.02 13.44; H67 -0.12 3.41 14.06; H68 -1.67 0.74 14.06; C69 -0.89 2.08 16.77; N70 0.24 1.42 16.08; C71 1.52 2.08 16.45; C72 0.29 -0.02 16.45; H73 -0.93 3.13 16.48; H74 -1.82 1.59 16.48; H75 -0.76 2.00 17.86; H76 1.48 3.13 16.15; H77 1.68 2.00 17.53; H78 2.34 1.59 15.91; H79 0.44 -0.12 17.53; H80 -0.64 -0.50 16.15; H81 1.12 -0.49 15.91"}}], "other_sorts_that_were_searched": [{"sort": "scission of its Al–NMe₃ bond", "equation": "AlH₃(NMe₃) → AlH₃* + NMe₃*", "outcome": "The potential ranked it behind those above, so DFT didn't follow it."}, {"sort": "scission of one of its C–H bonds", "equation": "AlH₃(NMe₃) → C₃H₁₁AlN* + H*, by C–H scission", "outcome": "The potential ranked it behind those above, so DFT didn't follow it."}], "rates": {"about": "Rates are by transition-state theory, from each named method's energies on r²SCAN+rVV10's structures, with a value for each temperature. The spread is the range of the methods' logarithms. rev-vdW-DF2 and optB88-vdW are close kin, so their agreement shows little. Gases are ideal, with their translation, rigid rotation, symmetry number and spin. Calculated vibrations are r²SCAN+rVV10's harmonic ones, of the whole molecule and of the surface's light atoms that it engages. A small imaginary one counts as real, and any under 50 cm⁻¹ is raised to that. Every site is taken to cover 0.2 nm², to match the calculated one, to ignore its neighbours and to trap each molecule that strikes it while it's empty. Desorption follows from that by detailed balance. “At once” marks a constant over kT/h, about 10¹³ s⁻¹, where this theory fails and no spread is given. A reaction's rate is how fast an unreacted site is converted for good, if that were its only reaction. A product can fall back until its by-product leaves, or until a further step uses it up, which is assumed to take a second. Only the time that a site spends unreacted is counted, so a rate can exceed that step's. An H atom that splits off an arriving molecule on a metal is assumed not to return. The rate includes the wait for a molecule, so it can't exceed the collisions, and methods that all reach that limit may still differ on the barrier. Tunnelling, other conformers and a weakly bound molecule's free gliding are left out, so the spread isn't the whole error. These are single steps on an ideal face, and not rates of growth.", "celsius": [150, 250, 350, 450], "gas_pressure_Pa": 10, "log10_collisions_with_a_site_per_second": [4.4, 4.4, 4.3, 4.3], "the_whole_molecule": {"vibrations": "calculated", "entropy_of_adsorption_J_per_mol_K_at_250_C_and_1_bar": -179, "desorption": {"log10_prefactor_per_second_at_250_C": 17.5, "arrhenius_activation_energy_eV_at_250_C": {"r²SCAN+rVV10": 4.59, "rev-vdW-DF2": 3.99, "optB88-vdW": 3.79}, "log10_rate_constant_per_second": {"r²SCAN+rVV10": [-37.2, -26.7, -19.7, -14.5], "rev-vdW-DF2": [-30.0, -20.9, -14.8, -10.3], "optB88-vdW": [-27.6, -19.0, -13.1, -8.9], "spread": [9.6, 7.7, 6.6, 5.6]}}, "log10_share_of_sites_taken_if_it_did_not_react": {"r²SCAN+rVV10": [0.0, 0.0, 0.0, 0.0], "rev-vdW-DF2": [0.0, 0.0, 0.0, 0.0], "optB88-vdW": [0.0, 0.0, 0.0, 0.0], "spread": [0.0, 0.0, 0.0, 0.0]}}, "reactions": [{"equation": "AlH₃(NMe₃) → AlH₂(NMe₃)* + H*", "note": "By r²SCAN+rVV10 at 150 °C its H could return within a second, so its rate holds only if that H is carried off.", "vibrations": "calculated", "over_its_transition_state_from_the_bound_molecule": {"log10_prefactor_per_second_at_250_C": 13.7, "arrhenius_activation_energy_eV_at_250_C": {"r²SCAN+rVV10": 0.09, "rev-vdW-DF2": 0.08, "optB88-vdW": 0.1}, "log10_rate_constant_per_second": {"r²SCAN+rVV10": [12.6, 12.8, 13.0, 13.1], "rev-vdW-DF2": [12.8, 12.9, 13.1, 13.2], "optB88-vdW": [12.5, 12.8, 12.9, 13.0], "spread": [0.3, 0.1, 0.2, 0.2]}}, "log10_reverse_rate_constant_per_second": {"r²SCAN+rVV10": [12.7, 12.9, 13.0, 13.1], "rev-vdW-DF2": [12.5, 12.7, 12.9, 13.0], "optB88-vdW": [12.7, 12.9, 13.0, 13.1], "spread": [0.2, 0.2, 0.1, 0.1]}, "log10_chance_that_a_colliding_molecule_reacts_before_it_leaves": {"r²SCAN+rVV10": [0.0, 0.0, 0.0, 0.0], "rev-vdW-DF2": [0.0, 0.0, 0.0, 0.0], "optB88-vdW": [0.0, 0.0, 0.0, 0.0], "spread": [0.0, 0.0, 0.0, 0.0]}, "log10_rate_per_site_per_second": {"r²SCAN+rVV10": [4.4, 4.4, 4.3, 4.3], "rev-vdW-DF2": [4.4, 4.4, 4.3, 4.3], "optB88-vdW": [4.4, 4.4, 4.3, 4.3], "spread": [0.0, 0.0, 0.0, 0.0]}}]}, "run_times": ["placing of the adsorbate's starts, by geometry alone: 4 s on 4 vCPUs (AMD EPYC).", "relaxations with a learned potential, and not DFT, 2 runs (81 atoms): 2 to 25 s each on one shared H100.", "anneals by molecular dynamics, and relaxations with a learned potential, and not DFT, 2 runs (81 atoms): 39 to 70 s each on one shared H100.", "search for poses with the learned potential PET-MAD-S 1.6.0 and D3 (81 atoms): 1,316 s on 16 vCPUs (AMD EPYC).", "r²SCAN+rVV10 relaxation, with the learned potential PET-MAD choosing the steps, 7 runs (64 to 81 atoms): 82 to 529 s each on 16 vCPUs (AMD EPYC, Intel Xeon).", "r²SCAN+rVV10 single point, with a search for lower electronic states, 5 runs (64 to 81 atoms): 472 to 2,558 s each on 16 vCPUs (AMD EPYC, Intel Xeon).", "r²SCAN+rVV10 relaxation of a molecule in the DFT code, with the learned potential PET-MAD choosing the steps (17 atoms): 25 s on 8 vCPUs (AMD EPYC).", "r²SCAN+rVV10 single point of a molecule in the DFT code, with a search for lower electronic states (17 atoms): 35 s on 8 vCPUs (AMD EPYC).", "search for the step's paths with the learned potential PET-MAD and D3(BJ), 3 runs (81 atoms): 1,269 to 3,067 s each on 16 vCPUs (AMD EPYC).", "r²SCAN+rVV10 search for saddles and their ends in the DFT code, with the learned potential PET-MAD choosing the steps (81 atoms): 1,920 s on 32 vCPUs (AMD EPYC).", "rev-vdW-DF2 single point of a molecule in the DFT code, with a search for lower electronic states (17 atoms): 25 s on 8 vCPUs (AMD EPYC).", "optB88-vdW single point of a molecule in the DFT code, with a search for lower electronic states (17 atoms): 24 s on 8 vCPUs (AMD EPYC).", "RPBE single point of a molecule in the DFT code, with a search for lower electronic states (17 atoms): 14 s on 8 vCPUs (AMD EPYC).", "rev-vdW-DF2 single point, with a search for lower electronic states, 2 runs (64 to 81 atoms): 245 to 419 s each on 16 vCPUs (AMD EPYC).", "optB88-vdW single point, with a search for lower electronic states, 2 runs (64 to 81 atoms): 218 to 330 s each on 16 vCPUs (AMD EPYC).", "RPBE single point, with a search for lower electronic states, 2 runs (64 to 81 atoms): 225 to 271 s each on 16 vCPUs (AMD EPYC).", "rev-vdW-DF2 single points on 3 structures in the DFT code, with a search for lower electronic states (81 atoms): 2,473 s on 16 vCPUs (Intel Xeon).", "optB88-vdW single points on 3 structures in the DFT code, with a search for lower electronic states (81 atoms): 2,623 s on 16 vCPUs (Intel Xeon).", "RPBE single points on 3 structures in the DFT code, with a search for lower electronic states (81 atoms): 2,322 s on 16 vCPUs (Intel Xeon).", "r²SCAN+rVV10 force constants by finite differences in the DFT code, 6 runs (81 atoms): 1,660 to 3,321 s each on 16 vCPUs (AMD EPYC, Intel Xeon).", "r²SCAN+rVV10 force constants by finite differences in the DFT code (17 atoms): 774 s on 8 vCPUs (AMD EPYC)."]}